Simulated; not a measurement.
{"formula": "Ba2NdRuO6", "space_group": "Fm-3m", "property": "effective masses", "method": {"name": "r²SCAN without spin–orbit coupling or phonons, as the bare bands' conductivity masses, averaged over each edge's carriers at 300 K", "program": "Our DFT code and BoltzTraP2 26.3.1", "known_error": "We have no test on magnets, whose masses depend strongly on the functional."}, "notes": ["The distance to the next band is the least at one k-point, among the states within 0.1 eV of the edge.", "The masses are averaged over magnetic domains.", "Real 4f levels, which are left out, can lie within the gap, and then take the place of a band edge.", "The moments are held in their order, which a real crystal may have lost at 300 K. Another order, even of nearly the same energy, can halve or double a heavy mass.", "The remaining notes are on the crystal's structure and ground state.", "Nd is calculated as trivalent, with its 4f electrons held in the core, so their moment and levels are left out. Its PAW file is pslibrary's, regenerated with an added f projector that was set by agreement with VASP.", "r²SCAN can choose the wrong magnetic order, or give one to a crystal that really has none."], "caution": "Some of these results are doubtful; see the notes after them.", "structure": {"cell": {"a": 8.516}, "sites": [["Ba", "8c", 0.25, 0.25, 0.25], ["Nd", "4a", 0, 0, 0], ["Ru", "4b", 0.5, 0.5, 0.5], ["O", "24e", 0.2708, 0, 0]], "relaxed_in": "r²SCAN", "starting_structure": "a calculated one from the Materials Project"}, "values": {"electron_mass_mₑ": 0.82, "electron_density_of_states_mass_mₑ": 1.5, "effective_density_of_conduction_states_at_300_K_per_cm3": 4.4e+19, "distance_to_the_next_conduction_band_of_its_spin_eV": 0.5, "hole_mass_mₑ": 2.7, "hole_density_of_states_mass_mₑ": 3.5, "effective_density_of_valence_states_at_300_K_per_cm3": 1.6e+20, "distance_to_the_next_valence_band_of_its_spin_eV": 0.25}, "ground_state": {"method": "r²SCAN", "program": "our DFT code", "energy_above_hull_meV_per_atom": 0, "magnetic_order_without_4f_moments": "antiferromagnetic"}, "notes_on_the_results": {"notes": ["The gap of these bands, 0.99 eV, is well under HSE06's, 2.25, so their edges may be other states than the real ones, or have other shapes.", "The magnetic cell is twice as large as the crystal's primitive cell. That folds the bands, so the next band can be the same one, brought from another wavevector.", "The remaining notes are on the crystal's structure and ground state.", "Without a U, the gap in r²SCAN of a compound with moments on an open d shell can be several times too narrow.", "The ground state leaves out spin–orbit coupling, which is strong on Ru, and can change or remove the moments, and with them the order and any gap."]}, "run_times": {"this_property": ["Our DFT code, r²SCAN single point with band energies, 5 runs (20 atoms, 108 k-points, spin-polarised): from 18 s (bands at 30 k-points) to 44 s (bands at 320 k-points) on 16 vCPUs (AMD EPYC), summing to 2.6 min.", "BoltzTraP2, band interpolation and Boltzmann transport (20 atoms, 8 bands, 320 irreducible k-points): 5 s on 4 vCPUs (AMD EPYC).", "Together these used 43 vCPU-minutes."]}}